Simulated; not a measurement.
{"material": "F-43m AlSb(110) on I4/mmm XeF₂(101)", "family": "junctions of semiconductors and insulators", "design": {"substrate": "XeF2", "film": "AlSb", "fit": 1}, "method": "One abrupt interface between two stoichiometric slabs in vacuum, at 0 K, with the film strained to the substrate. Indices are on the axes of each space group's standard setting. Each crystal was relaxed beforehand in r²SCAN+rVV10 in VASP. The learned potential PET-MAD ranked its faces and endings, and with D3 chose the arrangement, and but for magnetic metals and some other magnets set the film's thinning and inner displacements and each slab's far face, which DFT holds as they are. r²SCAN+rVV10 in our DFT code (PAW, 480 eV, dipole correction) relaxed up to 6 Å on each side of the interface, and the same atoms of each slab alone, for up to three pairs of endings. The values are those of the pair with the highest work of separation less the cost of its two cuts, which is the potential's less what the bare slabs gain in DFT. Band edges are those of the unstrained bulk crystals in HSE06, plus any spin–orbit shift from r²SCAN in VASP, lined up by the atoms' potentials in each slab's middle, and followed to the interface along any field there.", "check_against_measurements": {"summary": "The valence offsets were compared with published measurements on 103 pairs, whatever face was measured, and the conduction offsets on 40, many of them derived from measured gaps. They were 0.91 and 0.93 eV off (root mean square). Half of the valence offsets were within 0.38 eV, but 19 missed by over 1 eV, and the worst by 3.9 eV. Sorted afterwards, those with a face that is said to be made neutral by a partly filled plane, or with a warning of a field, did no better than predicting no change, and those with a gap of over 6 eV were about 1.2 eV off. The work and the dipole are unchecked. About a fifth of the library was added after this comparison: most of its magnets, ordered alloys and semimetals, every crystal of over 24 atoms, and those with Pr, Nd or a noble gas.", "properties": {"valence offset": {"bar": "missed, with a mean error in a change of 0.92 eV, against a bar of 0.35 and 1.76 for predicting no change", "least_change_taken_as_resolved": "0.95 eV"}, "conduction offset": {"bar": "missed, with a mean error in a change of 0.70 eV, against a bar of 0.35 and 1.42 for predicting no change", "least_change_taken_as_resolved": "0.95 eV"}}}, "known_limit": "Our DFT code often warns that a k-mesh, which is shifted off Γ, lacks the crystal's symmetry. For 107 bulk crystals with that warning, the HSE06 gaps were within 0.1 eV of VASP's. Its effect on the slabs is untested.", "warnings": ["Nothing tests how far the two crystals would react in time, or whether this interface could be grown. Other faces, endings or oxygen contents can give very different values."], "caution": "Some of these results are doubtful; see the notes after them.", "substrate": {"formula": "XeF2", "space_group": "I4/mmm", "lattice_lengths_A": [4.113, 4.113, 7.028], "face": "(101)", "cells_in_the_ending": 1, "outer_planes_before_relaxing": "F, Xe at 1.0 Å, F at 2.0 Å", "on_the_relaxed_bare_face": "each element's outermost atom lies at a depth of 0.0 Å for F and 1.0 Å for Xe", "hse06_gap_eV": 3.88, "r2scan_rvv10_gap_without_spin_orbit_coupling_eV": 2.94, "spin_orbit_coupling_included": true, "bare_ionisation_energy_eV": 8.44, "bare_electron_affinity_eV": 4.56}, "film": {"formula": "AlSb", "space_group": "F-43m", "lattice_lengths_A": [6.165, 6.165, 6.165], "face": "(110)", "cells_in_the_ending": 1, "outer_planes_before_relaxing": "AlSb, AlSb at 2.2 Å", "on_the_relaxed_bare_face": "each element's outermost atom lies at a depth of 0.0 Å for Sb and 0.8 Å for Al", "note": "The lattice lengths are the unstrained crystal's, and the bare levels the strained film's.", "hse06_gap_eV": 1.55, "r2scan_rvv10_gap_without_spin_orbit_coupling_eV": 1.45, "spin_orbit_coupling_included": true, "bare_ionisation_energy_eV": 5.16, "bare_electron_affinity_eV": 3.61}, "fit": "3 cells of AlSb(110) on 5 of XeF₂(101), with [1-10] along [11-1], in 83.7 Å² and 156 atoms; the film is strained by +4.7% and −0.8% in the plane and −0.6% along its normal", "values": {"valence_offset_eV": 2.18, "conduction_offset_eV": -0.14, "work_of_separation_J_per_m2": 2.48, "shortest_distance_across_A": 1.65, "interface_dipole_eV": -1.1, "alignment": "between types I and II, as the two conduction edges are nearly level"}, "standard_errors": {}, "definitions": {"valence_offset_eV": "The film's valence edge less the substrate's.", "conduction_offset_eV": "The film's conduction edge less the substrate's.", "work_of_separation_J_per_m2": "The energy to part the interface into two relaxed slabs, with the film still strained.", "shortest_distance_across_A": "The shortest distance between an atom of the substrate and one of the film.", "interface_dipole_eV": "How far joining raises the film's levels against the substrate's, from where a common vacuum level puts them."}, "search": ["the learned potential PET-MAD, with D3's dispersion, relaxed 32 placings, and has a work of separation of 2.68 J/m² for this one", "XeF₂ ends, before relaxing and in one cell of its face, in F, Xe at 1.0 Å, F at 2.0 Å", "AlSb ends, before relaxing and in one cell of its face, in AlSb, AlSb at 2.2 Å"], "other_endings": [], "bonding": "shortest distance across 1.65 Å (Al–F, the film's atom first); contacts within 1.17 times their covalent radii and 0.7 Å of both atoms' shortest: Al–F 3.6 per nm² at 1.65 Å, Sb–F 2.4 per nm² at 1.92 Å", "structure": {"cell_A": [[-2.056, 4.071, 0.0], [-16.451, -8.143, 0.0], [0.0, 0.0, 60.48]], "symbols": "F Xe F F Xe F F Xe F F Xe F F Xe F F Xe F F Xe F F Xe F F Xe F F Xe F F Xe F F Xe F F Xe F F Xe F F Xe F F Xe F F Xe F F Xe F F Xe F F Xe F F Xe F F Xe F F Xe F F Xe F F Xe F F Xe F F Xe F F Xe F F Xe F F Xe F Al Sb Al Sb Al Sb Al Sb Al Sb Al Sb Al Sb Al Sb Al Sb Al Sb Al Sb Al Sb Al Sb Al Sb Al Sb Al Sb Al Sb Al Sb Al Sb Al Sb Al Sb Al Sb Al Sb Al Sb Al Sb Al Sb Al Sb Al Sb Al Sb Al Sb Al Sb Al Sb Al Sb", "substrate_atoms": 90, "positions_from_the_learned_potential_A": [[-10.31, -4.73, 7.73], [-12.36, -2.39, 8.79], [-12.35, -4.13, 9.83], [-10.29, -2.54, 11.34], [-10.29, -4.26, 12.42], [-12.34, -1.91, 13.48], [-10.28, -0.41, 14.99], [-10.28, -2.16, 16.01], [-10.28, -3.91, 17.03], [-12.34, -2.41, 18.54], [-10.28, -0.08, 19.56], [-10.28, -1.83, 20.58], [-10.28, -4.4, 22.09], [-12.33, -2.09, 23.1], [-12.32, -3.84, 24.14], [-11.42, -2.2, 26.66], [-14.42, -3.9, 26.73], [-10.68, -1.92, 29.46], [-8.25, -0.66, 7.73], [-8.25, -2.39, 8.79], [-10.3, -0.06, 9.83], [-6.17, -2.54, 11.34], [-8.23, -0.19, 12.42], [-8.23, -1.91, 13.48], [-6.17, -0.41, 14.99], [-6.17, -2.16, 16.01], [-8.23, 0.17, 17.03], [-8.23, -2.41, 18.54], [-6.17, -0.08, 19.56], [-6.17, -1.83, 20.58], [-8.23, -0.33, 22.09], [-8.22, -2.06, 23.13], [-8.2, -3.78, 24.23], [-4.42, -1.54, 27.77], [-10.38, -4.22, 26.77], [-4.97, 0.86, 29.72], [-4.14, -0.66, 7.73], [-6.19, 1.69, 8.79], [-6.18, -0.06, 9.83], [-4.12, 1.53, 11.34], [-4.12, -0.19, 12.42], [-4.11, -1.91, 13.48], [-2.06, -0.41, 14.99], [-4.11, 1.91, 16.01], [-4.11, 0.17, 17.03], [-6.17, 1.66, 18.54], [-2.06, -0.08, 19.56], [-4.11, 2.24, 20.58], [-4.11, -0.33, 22.09], [-6.18, 2.01, 23.14], [-6.21, 0.28, 24.23], [-4.04, 1.96, 25.75], [-8.2, -0.64, 27.23], [-1.86, -0.13, 29.46], [-2.08, 3.41, 7.73], [-2.08, 1.69, 8.79], [-2.07, -0.06, 9.83], [-16.46, -6.61, 11.34], [-2.06, 3.88, 12.42], [-2.06, 2.16, 13.48], [-16.45, -4.49, 14.99], [-16.45, -6.23, 16.01], [-16.45, -7.98, 17.03], [-2.06, 1.66, 18.54], [-16.45, -4.15, 19.56], [-16.45, -5.9, 20.58], [-2.06, 3.74, 22.09], [-2.1, 2.02, 23.14], [-2.14, 0.28, 24.19], [-17.51, -5.65, 26.64], [-4.19, 0.21, 26.75], [-16.33, -4.75, 29.42], [-14.42, -4.73, 7.73], [-14.41, -6.46, 8.79], [-16.47, -4.13, 9.83], [-14.4, -2.54, 11.34], [-14.4, -4.26, 12.42], [-14.39, -5.98, 13.48], [-12.34, -4.49, 14.99], [-14.39, -2.16, 16.01], [-14.39, -3.91, 17.03], [-14.39, -6.48, 18.54], [-12.34, -4.15, 19.56], [-12.34, -5.9, 20.58], [-14.39, -4.4, 22.09], [-14.39, -6.16, 23.09], [-16.43, -3.84, 24.13], [-13.41, -5.95, 26.64], [-16.45, -7.67, 26.66], [-12.7, -5.53, 29.44], [-6.51, 0.1, 52.0], [-6.57, -2.48, 52.75], [-7.8, -3.08, 50.45], [-10.15, -1.7, 50.35], [-6.11, 0.3, 48.19], [-6.42, -2.41, 48.22], [-7.81, -3.1, 46.04], [-10.17, -1.73, 46.04], [-6.1, 0.29, 43.87], [-6.4, -2.4, 43.87], [-7.81, -3.1, 41.7], [-10.17, -1.73, 41.7], [-6.1, 0.29, 39.54], [-6.4, -2.4, 39.54], [-7.81, -3.1, 37.37], [-10.17, -1.73, 37.37], [-6.14, 0.27, 35.24], [-6.42, -2.42, 35.22], [-7.7, -3.04, 32.93], [-10.09, -1.69, 33.07], [-6.09, 0.32, 30.82], [-6.35, -2.37, 30.78], [-12.0, -2.61, 52.0], [-12.05, -5.19, 52.75], [-13.28, -5.79, 50.45], [-15.63, -4.42, 50.35], [-11.6, -2.42, 48.19], [-11.91, -5.12, 48.22], [-13.3, -5.81, 46.04], [-15.65, -4.44, 46.04], [-11.58, -2.42, 43.87], [-11.88, -5.12, 43.87], [-13.3, -5.81, 41.7], [-15.65, -4.44, 41.7], [-11.58, -2.42, 39.54], [-11.88, -5.12, 39.54], [-13.3, -5.81, 37.37], [-15.65, -4.44, 37.37], [-11.55, -2.39, 35.18], [-11.86, -5.1, 35.21], [-13.31, -5.8, 33.06], [-15.66, -4.43, 33.02], [-11.44, -2.33, 30.87], [-11.74, -5.03, 31.04], [-17.48, -5.33, 52.0], [-1.08, 0.24, 52.75], [-2.31, -0.36, 50.45], [-4.67, 1.01, 50.35], [-17.08, -5.13, 48.19], [-0.94, 0.3, 48.22], [-2.33, -0.38, 46.04], [-4.69, 0.99, 46.04], [-17.07, -5.13, 43.87], [-0.92, 0.31, 43.87], [-2.33, -0.38, 41.7], [-4.69, 0.99, 41.7], [-17.07, -5.13, 39.54], [-0.92, 0.31, 39.54], [-2.33, -0.38, 37.37], [-4.69, 0.99, 37.37], [-17.06, -5.13, 35.2], [-0.9, 0.31, 35.2], [-2.45, -0.44, 33.12], [-4.76, 0.95, 33.1], [-17.08, -5.14, 30.85], [-0.92, 0.31, 31.08]], "relaxed_positions_A": [[-10.31, -4.73, 7.73], [-12.36, -2.39, 8.79], [-12.35, -4.13, 9.83], [-10.29, -2.54, 11.34], [-10.29, -4.26, 12.42], [-12.34, -1.91, 13.48], [-10.28, -0.41, 14.99], [-10.28, -2.16, 16.01], [-10.28, -3.91, 17.03], [-12.34, -2.41, 18.54], [-10.28, -0.08, 19.56], [-10.28, -1.83, 20.58], [-10.28, -4.4, 22.09], [-12.32, -2.08, 23.1], [-12.28, -3.84, 24.06], [-11.38, -2.15, 26.71], [-14.44, -3.86, 26.64], [-10.53, -1.84, 29.47], [-8.25, -0.66, 7.73], [-8.25, -2.39, 8.79], [-10.3, -0.06, 9.83], [-6.17, -2.54, 11.34], [-8.23, -0.19, 12.42], [-8.23, -1.91, 13.48], [-6.17, -0.41, 14.99], [-6.17, -2.16, 16.01], [-8.23, 0.17, 17.03], [-8.23, -2.41, 18.54], [-6.17, -0.08, 19.56], [-6.17, -1.83, 20.58], [-8.23, -0.33, 22.09], [-8.21, -2.06, 23.13], [-8.18, -3.78, 24.16], [-4.36, -1.49, 27.84], [-10.34, -4.18, 26.79], [-4.93, 0.87, 29.63], [-4.14, -0.66, 7.73], [-6.19, 1.69, 8.79], [-6.18, -0.06, 9.83], [-4.12, 1.53, 11.34], [-4.12, -0.19, 12.42], [-4.11, -1.91, 13.48], [-2.06, -0.41, 14.99], [-4.11, 1.91, 16.01], [-4.11, 0.17, 17.03], [-6.17, 1.66, 18.54], [-2.06, -0.08, 19.56], [-4.11, 2.24, 20.58], [-4.11, -0.33, 22.09], [-6.16, 2.02, 23.13], [-6.19, 0.29, 24.17], [-4.09, 1.87, 25.63], [-8.15, -0.54, 27.24], [-2.04, -0.22, 29.45], [-2.08, 3.41, 7.73], [-2.08, 1.69, 8.79], [-2.07, -0.06, 9.83], [-16.46, -6.61, 11.34], [-2.06, 3.88, 12.42], [-2.06, 2.16, 13.48], [-16.45, -4.49, 14.99], [-16.45, -6.23, 16.01], [-16.45, -7.98, 17.03], [-2.06, 1.66, 18.54], [-16.45, -4.15, 19.56], [-16.45, -5.9, 20.58], [-2.06, 3.74, 22.09], [-2.08, 2.02, 23.15], [-2.11, 0.29, 24.16], [-17.56, -5.82, 26.83], [-4.18, 0.19, 26.75], [-16.16, -4.65, 29.37], [-14.42, -4.73, 7.73], [-14.41, -6.46, 8.79], [-16.47, -4.13, 9.83], [-14.4, -2.54, 11.34], [-14.4, -4.26, 12.42], [-14.39, -5.98, 13.48], [-12.34, -4.49, 14.99], [-14.39, -2.16, 16.01], [-14.39, -3.91, 17.03], [-14.39, -6.48, 18.54], [-12.34, -4.15, 19.56], [-12.34, -5.9, 20.58], [-14.39, -4.4, 22.09], [-14.41, -6.15, 23.1], [-16.5, -3.82, 24.08], [-13.43, -5.91, 26.54], [-16.47, -7.82, 26.82], [-12.84, -5.6, 29.43], [-6.55, 0.09, 51.93], [-6.6, -2.49, 52.68], [-7.83, -3.08, 50.38], [-10.18, -1.71, 50.27], [-6.15, 0.29, 48.12], [-6.46, -2.42, 48.15], [-7.84, -3.11, 45.97], [-10.2, -1.73, 45.97], [-6.13, 0.29, 43.8], [-6.43, -2.41, 43.8], [-7.84, -3.11, 41.63], [-10.2, -1.73, 41.63], [-6.13, 0.29, 39.46], [-6.43, -2.41, 39.47], [-7.84, -3.11, 37.3], [-10.2, -1.73, 37.3], [-6.16, 0.28, 35.16], [-6.44, -2.41, 35.15], [-7.76, -3.07, 32.9], [-10.15, -1.71, 32.97], [-6.07, 0.34, 30.7], [-6.28, -2.32, 30.82], [-12.03, -2.62, 51.93], [-12.08, -5.2, 52.68], [-13.31, -5.8, 50.38], [-15.67, -4.43, 50.27], [-11.63, -2.43, 48.12], [-11.94, -5.13, 48.15], [-13.33, -5.82, 45.97], [-15.69, -4.45, 45.97], [-11.61, -2.43, 43.8], [-11.92, -5.13, 43.8], [-13.33, -5.82, 41.63], [-15.69, -4.45, 41.63], [-11.61, -2.43, 39.46], [-11.92, -5.13, 39.47], [-13.33, -5.82, 37.3], [-15.69, -4.45, 37.3], [-11.59, -2.41, 35.11], [-11.9, -5.12, 35.13], [-13.33, -5.82, 32.98], [-15.71, -4.45, 32.91], [-11.47, -2.34, 30.73], [-11.77, -5.04, 30.92], [-17.51, -5.34, 51.93], [-1.12, 0.23, 52.68], [-2.34, -0.37, 50.38], [-4.7, 1.0, 50.27], [-17.11, -5.14, 48.12], [-0.97, 0.3, 48.15], [-2.36, -0.39, 45.97], [-4.72, 0.98, 45.97], [-17.1, -5.14, 43.8], [-0.95, 0.3, 43.8], [-2.36, -0.39, 41.63], [-4.72, 0.98, 41.63], [-17.1, -5.14, 39.46], [-0.95, 0.3, 39.47], [-2.36, -0.39, 37.3], [-4.72, 0.98, 37.3], [-17.09, -5.13, 35.11], [-0.94, 0.31, 35.14], [-2.42, -0.41, 33.01], [-4.76, 0.96, 33.01], [-17.07, -5.11, 30.66], [-0.91, 0.34, 30.91]], "largest_force_eV_per_A": 0.037}, "notes_on_the_results": {"warnings": ["The joined cell has next to no gap in r²SCAN, so the offsets depend on how the states there are filled.", "The joined cell has rearranged, moving an atom of F in XeF₂ by 4.6 Å, and another search could end elsewhere.", "The crystals have begun to react or mix, and the values include that. These atoms have lost at least half of their shortest bonds to their own crystal, and are bonded to the other: 3 F of XeF₂ (from Xe to Al) and 2 F of XeF₂ (from Xe to Sb).", "XeF₂ relaxed to a volume 9% under that of the measured structure from which it started."]}, "run_times": ["structure search with the learned potential PET-MAD and D3 (156 atoms): 355 s on 16 vCPUs (AMD EPYC).", "r²SCAN+rVV10 potentials and edges of a bulk crystal in our DFT code, 2 runs (2 to 3 atoms): 5 to 8 s each on 16 vCPUs (AMD EPYC).", "HSE06 band edges of a bulk crystal in our DFT code, 2 runs (2 to 3 atoms): 7 to 15 s each on 16 vCPUs (AMD EPYC).", "r²SCAN+rVV10 relaxation of a slab in our DFT code, 3 runs (66 to 156 atoms): 82 to 1,132 s each on 16 vCPUs (Intel Xeon).", "r²SCAN+rVV10 single point of a slab in our DFT code, 3 runs (66 to 156 atoms): 59 to 369 s each on 16 vCPUs (Intel Xeon)."]}